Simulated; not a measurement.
{"title": "The residual resistivity of Al2Ca (C15) with a long-range order of 0.76", "composition, at.%": {"Ca": 33.3, "Al": 66.7}, "the perfect crystal": "Al2Ca (C15), Fd-3m (227)", "series": ["The residual resistivity of Al2Ca (C15) as it loses its order", "The residual resistivity of aluminides with a long-range order of about 0.75"], "method": "The Kubo–Greenwood formula, summed by our own script on the levels and velocities of plane-wave PAW DFT in VASP 6.6.1, in r²SCAN, PBEsol and LDA, all on structures that PBEsol relaxed at 400 eV on 2×2×2 k-points. Each method has one self-consistent run on each cell, on 8 other inequivalent k-points, at 400 eV, with a Gaussian smearing of 0.1 eV and the PBE PAW datasets Al and Ca_sv. The runs have no spin, and no moments were tried. A periodic cell conducts perfectly by itself, so each one's conductivity, as a mean over directions, was summed with an added scattering rate η of 0.1 to 0.5 eV (a Lorentzian's half width), and fitted to 1/(ρ + aη) + cη. The result is the cells' mean ρ, and the extrapolation is our own. The atoms are at rest, so it leaves out phonons, as well as grain boundaries, surfaces, spin–orbit coupling and localisation beyond the cell.", "structures found by": "Three supercells of different shapes each had 68 Ca and 136 Al sites. In each, 11 random atoms of each element swapped places. The long-range order is 1 less the shares of each element's sites that hold the other, so that 0 is random. Each cell was shaken and relaxed on the learned potential PET-MAD, and PBEsol then relaxed its atoms and its cell. The disorder is frozen in, and wasn't annealed. We didn't calculate whether the crystal would hold so much, or would hold it in this form, so a real film may instead have other defects, clusters or a second phase.", "our tests": "We compared about 680 of our results with about 3 defects for each 100 sites, in PBEsol, with the dilute limit by another method and program, which they needn't match exactly. In hosts with ample carriers, about 530 defects with no spin gave a median of 0.99 times that limit, with four fifths between 0.78 and 1.22 times, and all between 0.3 and 2.5. Another 70 weak scatterers, whose limit is under 5 µΩ·cm, gave 0.8 to 2.3 times, and 34 that were run with spin 0.2 to 1.9. In semimetals and other hosts with few carriers, 46 gave 0.1 to 3.3 times. That leaves out the cases that we call unresolved and ten whose guests lay in another place, and no larger amount was compared. The functionals share these errors, so their spread is no bound on them.", "lab check": "This method narrowly passed its lab check on crystals. r²SCAN (or PBEsol, for three with moments) was off by a factor of 1.32 on average, where our limit for passing is 1.35, against the measured residual resistivities of 21 crystals with 2 to 26% of vacancies or solutes. It gave 0.6 to 1.3 times the measured value, but 3.5 times for one nitride whose perfect crystal is unstable. It put in the right order all ten pairs that differ only in amount, and whose measured values differ by over 20%. None had interstitials or exchanged atoms, and none was of NiAl, TiN, Ru, Mo, Rh or Ir.", "results": {"r²SCAN": {"the residual resistivity, in µΩ·cm": 89.0, "the same from each cell alone, µΩ·cm": [90.8, 87.5, 88.7], "the same from η of 0.2 to 0.6 eV, µΩ·cm": 89.4, "the same for the perfect crystal, which should give zero, µΩ·cm": 1.8, "states at the Fermi level, per eV and atom": 0.45, "the perfect crystal's states there": 0.38, "energy over the perfect crystal, eV per atom": 0.147}, "PBEsol": {"the residual resistivity, in µΩ·cm": 82.4, "the same from each cell alone, µΩ·cm": [85.6, 80.0, 81.6], "the same from η of 0.2 to 0.6 eV, µΩ·cm": 83.0, "the same for the perfect crystal, which should give zero, µΩ·cm": 2.1, "states at the Fermi level, per eV and atom": 0.5, "the perfect crystal's states there": 0.42, "energy over the perfect crystal, eV per atom": 0.132}, "LDA": {"the residual resistivity, in µΩ·cm": 82.5, "the same from each cell alone, µΩ·cm": [85.8, 80.1, 81.7], "the same from η of 0.2 to 0.6 eV, µΩ·cm": 83.1, "the same for the perfect crystal, which should give zero, µΩ·cm": 2.2, "states at the Fermi level, per eV and atom": 0.51, "the perfect crystal's states there": 0.43, "energy over the perfect crystal, eV per atom": 0.134}}, "the methods' range, as % of their mean": 8, "each element's rough share of the states at the Fermi level within the atoms' spheres, in r²SCAN, %": {"Ca": 48, "Al": 52}, "the relaxed cells, in PBEsol": {"density, g/cm³": 2.4, "the perfect crystal's density, g/cm³": 2.49, "swelling over the perfect crystal with as many sites, % by volume (unsure by 0.5 points or more)": 3.7, "the largest principal strain of any cell against the perfect crystal, at equal volumes, % (unsure by up to 2 points)": 1.2, "rms move of the atoms from their sites, Å": 0.3, "shortest and typical distance from an atom of the first element to the nearest of the second, Å": {"Ca–Ca": [3.04, 3.4], "Ca–Al": [2.83, 3.16], "Al–Al": [2.53, 2.74]}}, "the first cell": {"vectors, Å": [[3.923, -12.055, 8.053], [-12.04, -8.096, -3.98], [8.037, -7.998, -16.145]], "atoms, Å": [["Al", 0.91, -15.13, -14.98], ["Al", 0.86, -13.1, -13.03], ["Al", 2.84, -15.09, -13.01], ["Al", 2.84, -13.13, -15.01], ["Al", -1.97, -14.26, -14.03], ["Al", 4.55, -10.94, -14.97], ["Al", 4.82, -9.06, -13.03], ["Al", 0.89, -19.08, -11.11], ["Al", 1.2, -16.99, -9.03], ["Al", 2.72, -19.15, -9.15], ["Al", 2.91, -17.07, -11.09], ["Al", -2.18, -18.19, -10.67], ["Al", 4.86, -15.06, -10.96], ["Al", 4.91, -13.06, -9.03], ["Al", 6.9, -14.99, -9.02], ["Al", 6.96, -13.07, -11.04], ["Al", -3.04, -19.11, -15.12], ["Al", -3.04, -17.06, -13.15], ["Al", -1.12, -19.11, -13.14], ["Al", -1.05, -17.07, -15.1], ["Al", 0.83, -23.09, -7.05], ["Al", 0.82, -21.09, -5.04], ["Al", -1.11, -11.07, -13.03], ["Al", 2.7, -21.17, -7.05], ["Al", 4.81, -16.97, -4.92], ["Al", 6.8, -19.12, -4.87], ["Al", 6.83, -16.97, -6.82], ["Al", 8.79, -14.87, -6.97], ["Al", -3.25, -21.09, -9.03], ["Al", -1.18, -23.05, -9.08], ["Al", -1.17, -21.01, -11.05], ["Al", -3.0, -15.2, -11.14], ["Al", -1.18, -16.13, -9.15], ["Al", -1.1, -13.12, -11.16], ["Al", 0.91, -11.03, -11.01], ["Al", 0.98, -9.01, -9.02], ["Al", 2.96, -11.01, -9.04], ["Al", 2.94, -9.05, -11.02], ["Al", 4.91, -7.0, -11.06], ["Al", -7.0, -13.09, -13.11], ["Al", -5.05, -15.1, -13.14], ["Al", -1.15, -25.13, -7.2], ["Al", 0.21, -15.46, -4.32], ["Al", -3.35, -19.44, -6.88], ["Al", -3.57, -17.46, -5.14], ["Al", -1.26, -19.12, -5.07], ["Al", -1.41, -16.43, -6.39], ["Al", 3.93, -12.39, -3.85], ["Al", 0.83, -14.9, -7.1], ["Al", 1.15, -12.83, -4.94], ["Al", 2.86, -14.97, -5.01], ["Al", 2.93, -12.99, -7.04], ["Al", -1.49, -13.55, -5.62], ["Al", 4.96, -11.0, -7.15], ["Al", 5.01, -9.02, -5.12], ["Al", 6.62, -11.26, -5.02], ["Al", -5.08, -17.15, -11.2], ["Al", 0.84, -19.11, -3.01], ["Al", 0.88, -17.13, -0.99], ["Al", -1.02, -7.04, -9.03], ["Al", 2.78, -17.09, -3.0], ["Al", -3.77, -20.57, -4.33], ["Al", 4.82, -15.13, -3.0], ["Al", 4.9, -13.2, -1.06], ["Al", 6.94, -15.09, -1.03], ["Al", 6.8, -13.21, -3.02], ["Al", -2.96, -11.0, -7.0], ["Al", -2.96, -9.05, -5.06], ["Al", -0.91, -10.92, -4.98], ["Al", -0.96, -9.01, -7.02], ["Al", 1.04, -7.0, -7.07], ["Al", 1.06, -4.96, -5.11], ["Al", 3.09, -6.98, -5.08], ["Al", 3.05, -4.98, -7.11], ["Al", -6.97, -11.07, -11.14], ["Al", -2.98, -21.16, -0.99], ["Al", -4.93, -11.08, -9.12], ["Al", -1.11, -21.16, -3.08], ["Al", 1.69, -10.4, 2.52], ["Al", -3.0, -13.03, -0.98], ["Al", -1.01, -15.03, -0.91], ["Al", -0.93, -12.93, -2.94], ["Al", -5.71, -13.56, -1.53], ["Al", 0.94, -10.92, -2.92], ["Al", 2.99, -11.33, -1.33], ["Al", 3.04, -9.02, -3.11], ["Al", -6.9, -15.17, -7.04], ["Al", -6.93, -12.97, -5.24], ["Al", -4.08, -14.85, -5.88], ["Al", -5.19, -12.84, -7.15], ["Al", -3.01, -19.12, 0.97], ["Al", -3.0, -17.02, 2.82], ["Al", -4.96, -7.06, -5.06], ["Al", -1.06, -17.1, 0.99], ["Al", 0.93, -15.09, 1.0], ["Al", 0.96, -13.12, 3.04], ["Al", 2.99, -15.04, 2.96], ["Al", 2.97, -13.12, 0.95], ["Al", 4.44, -10.85, 0.94], ["Al", -7.19, -17.21, -0.95], ["Al", -5.11, -19.04, -0.76], ["Al", -5.01, -18.53, -3.25], ["Al", -6.88, -11.0, -3.02], ["Al", -6.98, -9.02, -0.93], ["Al", -5.0, -10.96, -0.93], ["Al", -4.99, -9.01, -3.01], ["Al", 0.48, -3.51, -0.57], ["Al", -2.96, -7.11, -3.08], ["Al", -0.72, -7.26, -1.38], ["Al", -0.85, -5.01, -3.13], ["Al", -6.19, -6.24, -1.4], ["Al", 1.12, -2.93, -3.21], ["Al", -10.87, -9.03, -5.13], ["Al", -8.89, -11.03, -5.14], ["Al", -8.93, -9.07, -7.08], ["Al", -7.09, -15.03, 0.88], ["Al", 0.9, -21.07, -13.11], ["Al", -5.09, -15.04, 2.92], ["Al", -5.02, -12.99, 1.09], ["Al", -3.02, -11.06, 1.03], ["Al", 4.9, -17.08, -13.02], ["Al", -1.12, -11.14, 3.11], ["Al", 0.3, -5.9, 0.7], ["Al", 9.08, -13.38, -12.87], ["Al", 2.76, -7.37, 3.07], ["Al", 9.39, -18.39, -5.65], ["Al", -2.99, -14.86, 4.87], ["Al", 4.83, -21.23, -9.11], ["Al", 2.86, -11.16, -17.14], ["Al", -1.07, -13.1, 5.0], ["Al", 0.92, -11.19, 5.09], ["Al", 3.22, -11.1, 6.7], ["Al", 2.92, -9.13, 5.01], ["Al", -2.83, -15.06, -19.15], ["Al", 0.87, -25.1, -9.0], ["Al", -1.01, -15.09, -16.95], ["Ca", 3.83, -12.06, -11.96], ["Ca", 6.0, -10.01, -10.16], ["Ca", -4.01, -15.95, -16.06], ["Ca", 7.19, -11.32, -13.61], ["Ca", 6.86, -8.76, -15.26], ["Ca", 3.87, -15.92, -8.01], ["Ca", 5.78, -14.01, -5.99], ["Ca", 7.88, -12.0, -8.06], ["Ca", -0.1, -16.13, -12.1], ["Ca", 1.79, -14.05, -10.05], ["Ca", 3.77, -20.08, -3.9], ["Ca", 5.88, -18.08, -1.97], ["Ca", 7.9, -16.08, -4.03], ["Ca", -2.06, -22.2, -6.13], ["Ca", 4.73, -19.05, -7.03], ["Ca", -0.42, -19.69, -8.2], ["Ca", 1.59, -17.91, -5.92], ["Ca", 0.11, -11.88, -7.89], ["Ca", 2.15, -10.04, -5.97], ["Ca", -2.66, -13.59, -8.55], ["Ca", 4.0, -8.0, -8.08], ["Ca", -5.97, -14.16, -10.12], ["Ca", -3.99, -12.17, -12.2], ["Ca", -2.01, -10.1, -10.05], ["Ca", 1.86, -14.15, -2.05], ["Ca", -6.32, -18.39, -6.14], ["Ca", -4.03, -16.74, -8.29], ["Ca", 3.92, -16.09, 0.0], ["Ca", 6.1, -13.76, 1.8], ["Ca", -2.08, -18.29, -2.06], ["Ca", 0.13, -8.02, -4.15], ["Ca", 2.1, -5.87, -2.16], ["Ca", -8.0, -12.02, -8.2], ["Ca", -5.93, -10.0, -6.03], ["Ca", -3.97, -8.05, -8.09], ["Ca", -1.99, -6.02, -6.04], ["Ca", 0.09, -12.06, 0.08], ["Ca", -2.81, -15.25, -3.28], ["Ca", -6.28, -15.76, -3.76], ["Ca", 2.3, -8.63, -0.05], ["Ca", -4.02, -12.16, -4.08], ["Ca", -2.11, -10.06, -2.08], ["Ca", -0.19, -16.22, 4.11], ["Ca", 1.99, -14.1, 5.9], ["Ca", 3.96, -12.1, 3.87], ["Ca", -6.03, -18.06, 1.97], ["Ca", -4.15, -16.03, -0.08], ["Ca", -2.02, -14.04, 1.98], ["Ca", -4.12, -8.08, 0.04], ["Ca", 5.69, -14.12, -13.76], ["Ca", -9.84, -9.96, -2.05], ["Ca", -2.62, -5.02, -0.72], ["Ca", -7.84, -8.0, -4.0], ["Ca", 3.88, -20.09, -12.08], ["Ca", 5.84, -18.1, -10.13], ["Ca", 7.93, -16.15, -11.87], ["Ca", -2.02, -22.12, -13.99], ["Ca", -0.77, -8.88, 1.1], ["Ca", -8.02, -12.05, 0.1], ["Ca", 1.96, -18.06, -14.06], ["Ca", -8.83, -13.29, -2.94], ["Ca", 7.7, -20.21, -8.04], ["Ca", -0.04, -24.15, -11.99], ["Ca", 1.74, -22.0, -10.03], ["Ca", 9.05, -17.3, -8.66], ["Ca", -0.13, -12.13, -15.89], ["Ca", 1.77, -10.1, -13.97], ["Ca", 3.23, -25.06, -10.97]]}, "run_times": ["relaxations with the learned potential PET-MAD, and not DFT, 4 runs (204 atoms): 26 to 72 s each on 4 vCPUs (Intel Xeon).", "PBEsol relaxation, in VASP, 4 runs (204 atoms): 811 to 3,292 s each on 32 vCPUs (AMD EPYC).", "r²SCAN single point with optical matrix elements, in VASP, 6 runs (204 atoms): 2,422 to 3,899 s each on 32 vCPUs (AMD EPYC, Intel Xeon).", "PBEsol single point with optical matrix elements, in VASP, 6 runs (204 atoms): 1,350 to 2,332 s each on 32 vCPUs (AMD EPYC).", "LDA single point with optical matrix elements, in VASP, 6 runs (204 atoms): 1,117 to 2,556 s each on 32 vCPUs (AMD EPYC, Intel Xeon)."]}